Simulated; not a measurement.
{"formula": "Cu2OF2", "space_group": "Fddd", "property": "magnetic ground state among collinear orders", "method": {"name": "r²SCAN+U (U = 3 eV on Cu)", "program": "dft", "known_error": "It can choose the wrong order, or give one to a crystal that really has none, and on three antiferromagnets of divalent Cu in our tests, r²SCAN with a U made the strongest coupling 1.3 to 1.9 times the measured one. Its competing phases and elements may have used any of our builds. Put on one zero, their energies agreed within 0.13 meV per atom in nine of ten, but about one magnetic run in fifty ended in another state."}, "notes": ["The moments are spins alone, and a site's is that within a sphere whose radius is about 0.4 of its atom's shortest bond.", "In our tests on five chlorides and bromides, the gap in r²SCAN with a U was up to 1.5 eV too narrow. We have tested no fluoride, whose gap may be several eV too narrow.", "With a U, an order of the d orbitals can distort a crystal far more than it really does."], "caution": "Some of these results are doubtful; see the notes after them.", "structure": {"origin_choice": 2, "cell": {"a": 5.976, "b": 9.576, "c": 10.151}, "sites": [["Cu", "16c", 0, 0, 0], ["O", "8a", 0.125, 0.125, 0.125], ["F", "16g", 0.125, 0.125, 0.3807]], "relaxed_in": "r²SCAN+U (U = 3 eV on Cu)", "starting_structure": "a calculated one from the Materials Project"}, "values": {"magnetic_order": "antiferromagnetic", "kind_of_order_is_decided_in_this_method": true, "net_moment_μB_per_formula_unit": 0.0, "site_moments_μB": {"Cu": [0.72, -0.72], "F": [0.12, -0.12, 0.0]}, "list_of_orders_from_another_structure_or_filling": [{"order": "the ground state's order (spins opposed in half of the Cu–Cu pairs at 2.82 Å and 3/4 at 3.23 Å)", "energy_meV_per_magnetic_atom": -2.9}, {"order": "spins opposed in half of the Cu–Cu pairs at 2.82 Å and 1/4 at 3.23 Å", "energy_meV_per_magnetic_atom": -1.9}, {"order": "spins opposed in none of the Cu–Cu pairs at 2.82 Å and half at 3.23 Å", "energy_meV_per_magnetic_atom": -1.0}, {"order": "spins opposed in none of the Cu–Cu pairs at 2.82 Å and all at 3.23 Å", "energy_meV_per_magnetic_atom": -0.9}, {"order": "parallel spins", "energy_meV_per_magnetic_atom": 0}, {"order": "spins opposed in all of the Cu–Cu pairs at 2.82 Å and half at 3.23 Å", "energy_meV_per_magnetic_atom": 4.5}]}, "ground_state": {"method": "r²SCAN+U", "program": "dft", "energy_above_hull_meV_per_atom": 70}, "notes_on_the_results": {"notes": ["By their coarse meshes of k-points, the list's energies can be several meV off.", "The runs in the list of orders had another structure, spin state or filling of the orbitals than the ground state, so their energies don't measure the coupling of its spins.", "The crystal's relaxation began in space group I4_1/amd with 10 atoms in the primitive cell, and didn't keep that symmetry.", "The crystal lies 70 meV per atom above another structure of this formula, one from our own calculations in space group C2/c.", "Spins are opposed in half of the Cu–Cu pairs at 2.82 Å and in half at 2.94 Å. The spins form (102) layers 1.0 Å apart, two up and two down. In the usual tetragonal axes of the undistorted crystal, they are (114) layers.", "This is the lowest state found from nine collinear starts. The list's distances and energies, per Cu, are from rougher runs with fewer k-points, on the structure to which parallel spins first relaxed. With the two compared states relaxed and with the full k-points, this state lies 12.9 meV per Cu below parallel spins. The list leaves out further states, from +1.7 up.", "This order ends lower than in the list, after a relaxation that strains the crystal by up to 28.9%.", "Parallel spins gain 26 meV per Cu by a distortion that changes the crystal's symmetry, to which an opposed order led, and the comparison allows for that.", "The electrons with a U may settle in several states, and this is the lowest that a search found in this cell. The orbitals with a U have less symmetry than the starting structure, and the atoms were free to follow."]}}